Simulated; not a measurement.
{"material": "WIr₃ on AlSb(001)", "family": "metallic compounds on III–V and II–VI semiconductors", "design": {"semiconductor": "AlSb", "face": "(001)", "contact": "WIr3"}, "name": "WIr₃ on AlSb(001)", "semiconductor": "AlSb", "semiconductor_face": "(001)", "contact": "WIr3", "contact_structure": "relaxed from COD 1538094", "contact_space_group": "P6_3/mmc", "spin": "none, so any magnetic order is left out", "terminating_element": null, "segregated_element": null, "method": "Periodic cells of alternating semiconductor and contact, each with two interfaces and its own orientation of the contact, which takes the strain. The learned potential PET-MAD chose each cell's endings and arrangement. Our DFT code then relaxed all but the semiconductor's middle in r²SCAN (PAW, 480 eV). A barrier joins r²SCAN's Fermi level to the bulk's HSE06 band edges through the electrostatic potential in that middle, with spin–orbit coupling in the valence edge. It and the interface energy are means of the cell's two interfaces. The interface energy is against the bulk semiconductor and the strained contact, whose strain energy is the learned potential's, at the chemical potentials given, which are in the middle of any range that is left free, and against the pure element for any added atoms. That with no reservoir has each cell at the potentials that favour it least, of those that the two crystals allow. A relaxation has settled once its forces are under 0.12 eV/Å and the next step promises under 0.03 eV, or once they are under 0.35 eV/Å and two steps have gained under 0.03 eV.", "check_against_measurements": {"summary": "This method failed its comparison with measurements on such contacts. Against 47 published barriers of cleanly laid contacts on III–V crystals, nearly all pure metals and two on an antimony-covered face, it was 0.30 eV off (root mean square), and 0.19 eV too low on average. The difference between two contacts on one crystal was 0.22 eV off, which is worse than the 0.17 eV of predicting none, though the difference between two semiconductors under one metal did beat that. These compounds, the ordered alloys and interface energies are unchecked. So these values are this method's, and aren't known to be a real contact's.", "properties": {}}, "notes": ["every interface is clean and at 0 K; the search lets the outer 3 to 4 Å of each crystal mix, which for a reactive metal can take up most or all of the contact, as that may be only 11 Å thick", "the search is short and can miss the lowest arrangement, and the barriers have no image lowering or band bending", "the k-mesh is shifted to leave out the zone's centre, so states at a band's very edge aren't sampled; a negative barrier means that the Fermi level lies in the band, and its size is rough", "VASP supplied the band edges' small steps from the k-mesh to the true extrema, and the spin–orbit shift"], "caution": "Some of these results are doubtful; see the notes after them.", "electron_barrier_eV": 0.97, "hole_barrier_eV": 0.6, "hse06_band_gap_eV": 1.57, "interface_energy_J_per_m2": 0.73, "interface_energy_with_no_reservoir_J_per_m2": 1.05, "values_are": "means over the cells", "cells_without_a_result": 0, "barrier_standard_error_eV": 0.14, "barrier_standard_error_is": "from the 0.14 eV by which such a contact's cells usually scatter", "chemical_potentials_against_the_elements_eV": {"Al": -0.27, "Sb": -0.27, "W": -0.73, "Ir": -0.24}, "cells": [{"contact_face": "(11-21)", "contact_strains_percent": [2.4, -5.8], "area_angstrom2": 95.5, "formula": "Al47Ir65Sb40W19", "electron_barrier_eV": 0.97, "hole_barrier_eV": 0.6, "interface_energy_J_per_m2": 0.73, "k_mesh": [4, 4, 1], "largest_force_eV_per_angstrom": 0.061, "relaxation_settled": true, "thickest_mixed_layer_angstrom": 2.6, "contact_atoms": 84, "contact_atoms_over_3.6_angstrom_from_the_semiconductors": 44, "structure_from_the_learned_potential": {"lattice_angstrom": [[4.37, 8.74, 0.0], [-8.74, 4.37, 0.0], [-1.549, 3.12, 37.752]], "species": ["Ir", "Ir", "Ir", "Ir", "Ir", "W", "Ir", "W", "Ir", "Ir", "W", "W", "Ir", "Ir", "Ir", "Ir", "Al", "Al", "Al", "Al", "Ir", "Ir", "Ir", "Ir", "Al", "Al", "Sb", "Sb", "Sb", "Sb", "Sb", "Ir", "Al", "Al", "Al", "Al", "Al", "Sb", "Sb", "Sb", "Sb", "Sb", "Al", "Al", "Al", "Al", "Al", "Sb", "Sb", "Sb", "Sb", "Sb", "Al", "Al", "Al", "Al", "Al", "Sb", "Sb", "Sb", "Sb", "Sb", "Al", "Al", "Al", "Al", "Al", "Sb", "Sb", "Sb", "Sb", "Sb", "Al", "Al", "Al", "Al", "Al", "Sb", "Sb", "Sb", "Sb", "Sb", "Al", "Al", "Al", "Al", "Al", "Sb", "Sb", "Sb", "Sb", "Sb", "Sb", "Al", "Al", "Al", "Al", "Sb", "Sb", "Sb", "Sb", "Ir", "Al", "Al", "Al", "Al", "Al", "Al", "Ir", "Ir", "Ir", "Ir", "W", "Ir", "Al", "Ir", "Ir", "Ir", "Ir", "W", "Ir", "Ir", "W", "W", "Ir", "Ir", "Ir", "Ir", "W", "Ir", "Ir", "Ir", "Ir", "Ir", "Ir", "W", "W", "Ir", "Ir", "Ir", "Ir", "Ir", "Ir", "W", "W", "Ir", "Ir", "Ir", "Ir", "Ir", "Ir", "W", "W", "Ir", "Ir", "Ir", "Ir", "Ir", "Ir", "W", "W", "Ir", "Ir", "Ir", "Ir", "Ir", "Ir", "W", "W", "Ir", "Ir"], "cartesian_positions_angstrom": [[3.24, 8.572, -14.336], [-3.31, 6.406, -14.31], [-1.172, 10.822, -14.272], [1.036, 4.296, -14.271], [-5.121, 8.289, -14.28], [-0.765, 6.149, -14.257], [-2.958, 1.755, -14.236], [-7.306, 3.915, -14.202], [-5.597, 5.81, -13.17], [0.6, 1.732, -13.168], [2.8, 6.097, -13.13], [-3.767, 4.025, -13.07], [-1.282, 3.559, -13.001], [-3.499, 10.326, -12.992], [-1.674, 8.312, -12.937], [1.026, 7.956, -12.889], [-1.609, 1.088, -12.227], [-0.171, 10.094, -12.07], [-4.073, 7.6, -11.946], [0.342, 5.511, -11.914], [-6.608, 8.064, -11.903], [-2.114, 5.835, -11.879], [-5.934, 3.373, -11.747], [-8.492, 4.416, -10.853], [0.176, 2.552, -10.817], [-6.077, 5.76, -10.714], [-3.258, 10.649, -10.4], [2.085, 7.896, -10.343], [-1.709, 7.836, -10.203], [-2.044, 4.022, -10.019], [2.169, 4.974, -9.653], [-3.899, 6.34, -9.587], [-4.668, 3.81, -9.58], [-4.244, 8.616, -8.527], [-8.621, 4.383, -8.502], [0.201, 8.693, -8.463], [-0.033, 4.393, -8.261], [-4.419, 2.292, -7.166], [-4.358, 6.388, -6.958], [-4.351, 10.904, -6.93], [0.008, 2.134, -6.892], [-0.011, 6.601, -6.846], [2.185, 6.555, -5.408], [-2.185, 2.185, -5.408], [-2.185, 6.555, -5.408], [-2.185, 10.925, -5.408], [-6.555, 6.555, -5.408], [2.185, 8.74, -3.863], [-2.185, 4.37, -3.863], [-2.185, 8.74, -3.863], [-6.555, 4.37, -3.863], [2.185, 4.37, -3.863], [-4.37, 8.74, -2.318], [0.0, 0.0, -2.318], [0.0, 4.37, -2.318], [0.0, 8.74, -2.318], [-4.37, 4.37, -2.318], [-4.37, 10.925, -0.772], [0.0, 2.185, -0.772], [0.0, 6.555, -0.772], [-4.37, 2.185, -0.772], [-4.37, 6.555, -0.772], [-2.185, 6.555, 0.772], [-2.185, 10.925, 0.772], [-6.555, 6.555, 0.772], [2.185, 6.555, 0.772], [-2.185, 2.185, 0.772], [-2.185, 8.74, 2.318], [-6.555, 4.37, 2.318], [2.185, 4.37, 2.318], [2.185, 8.74, 2.318], [-2.185, 4.37, 2.318], [0.0, 4.37, 3.863], [0.0, 8.74, 3.863], [-4.37, 4.37, 3.863], [-4.37, 8.74, 3.863], [-4.37, 13.11, 3.863], [0.0, 6.555, 5.408], [-4.37, 2.185, 5.408], [-4.37, 6.555, 5.408], [-4.37, 10.925, 5.408], [0.0, 2.185, 5.408], [-6.6, 6.486, 6.903], [2.189, 6.587, 7.0], [-2.189, 2.091, 6.936], [-2.136, 6.645, 6.959], [-2.188, 10.836, 6.958], [-6.575, 8.659, 8.404], [-1.975, 4.347, 8.358], [-6.77, 4.296, 8.468], [-2.199, 8.763, 8.651], [2.274, 8.784, 8.646], [-4.34, 5.362, 9.564], [-4.473, 8.198, 10.106], [0.038, 8.966, 10.166], [0.091, 4.195, 10.155], [-0.006, 0.104, 10.491], [-0.116, 6.566, 11.422], [2.943, 5.946, 11.504], [-7.286, 6.623, 11.51], [-4.291, 3.431, 11.609], [3.963, 7.957, 12.749], [-0.475, 9.497, 12.803], [-2.339, 11.774, 12.77], [-2.458, 5.699, 12.86], [-4.399, 7.75, 12.853], [-1.924, 1.116, 13.001], [-0.164, 3.164, 13.706], [-2.763, 3.313, 13.837], [-7.486, 5.437, 13.912], [-0.699, 7.222, 13.944], [-2.638, 9.384, 13.932], [-4.937, 5.089, 13.965], [-5.316, 9.789, 13.996], [1.773, 7.279, 14.085], [0.828, 9.476, 15.044], [-5.322, 2.654, 15.036], [-5.786, 7.3, 15.098], [-3.181, 6.911, 15.105], [-3.593, 11.569, 15.139], [1.118, 4.815, 15.169], [3.424, 9.078, 15.247], [-1.387, 5.051, 15.293], [-1.492, 8.827, 16.216], [-3.726, 4.429, 16.258], [-6.297, 4.795, 16.304], [-1.875, 2.606, 16.301], [-4.058, 9.14, 16.315], [0.665, 2.316, 16.294], [2.88, 6.651, 16.414], [0.296, 7.021, 16.441], [-6.372, 8.545, 17.527], [0.189, 10.699, 17.493], [-2.364, 11.023, 17.5], [-0.2, 4.511, 17.565], [-4.599, 6.683, 17.46], [1.998, 8.878, 17.542], [-2.036, 6.347, 17.548], [-4.174, 12.882, 17.599], [1.493, 6.39, 18.752], [-5.064, 4.184, 18.693], [-6.869, 6.046, 18.693], [-0.321, 8.244, 18.736], [-4.674, 10.424, 18.72], [-2.512, 3.855, 18.707], [-2.879, 8.585, 18.716], [-0.696, 2.025, 18.73], [-0.825, 5.736, 19.915], [-2.978, 12.293, 19.951], [3.19, 8.265, 19.933], [-3.389, 6.066, 19.902], [1.009, 3.903, 19.92], [-1.185, 10.454, 19.919], [-5.183, 7.924, 19.903], [1.368, 10.113, 19.912], [-1.683, 7.974, 21.091], [0.507, 1.433, 21.087], [-1.308, 3.28, 21.096], [-3.476, 9.833, 21.118], [0.876, 7.631, 21.11], [-5.676, 5.435, 21.106], [2.704, 5.797, 21.1], [-3.886, 3.593, 21.101], [-3.978, 7.32, 22.282], [2.582, 9.495, 22.277], [0.014, 9.854, 22.345], [-6.549, 7.641, 22.298], [-2.17, 5.495, 22.34], [-4.325, 12.047, 22.378], [0.398, 5.163, 22.258], [-1.783, 11.703, 22.411]]}, "structure_relaxed_in_r2scan": {"lattice_angstrom": [[4.37, 8.74, 0.0], [-8.74, 4.37, 0.0], [-1.475, 3.114, 37.727]], "species": ["Ir", "Ir", "Ir", "Ir", "Ir", "W", "Ir", "W", "Ir", "Ir", "W", "W", "Ir", "Ir", "Ir", "Ir", "Al", "Al", "Al", "Al", "Ir", "Ir", "Ir", "Ir", "Al", "Al", "Sb", "Sb", "Sb", "Sb", "Sb", "Ir", "Al", "Al", "Al", "Al", "Al", "Sb", "Sb", "Sb", "Sb", "Sb", "Al", "Al", "Al", "Al", "Al", "Sb", "Sb", "Sb", "Sb", "Sb", "Al", "Al", "Al", "Al", "Al", "Sb", "Sb", "Sb", "Sb", "Sb", "Al", "Al", "Al", "Al", "Al", "Sb", "Sb", "Sb", "Sb", "Sb", "Al", "Al", "Al", "Al", "Al", "Sb", "Sb", "Sb", "Sb", "Sb", "Al", "Al", "Al", "Al", "Al", "Sb", "Sb", "Sb", "Sb", "Sb", "Sb", "Al", "Al", "Al", "Al", "Sb", "Sb", "Sb", "Sb", "Ir", "Al", "Al", "Al", "Al", "Al", "Al", "Ir", "Ir", "Ir", "Ir", "W", "Ir", "Al", "Ir", "Ir", "Ir", "Ir", "W", "Ir", "Ir", "W", "W", "Ir", "Ir", "Ir", "Ir", "W", "Ir", "Ir", "Ir", "Ir", "Ir", "Ir", "W", "W", "Ir", "Ir", "Ir", "Ir", "Ir", "Ir", "W", "W", "Ir", "Ir", "Ir", "Ir", "Ir", "Ir", "W", "W", "Ir", "Ir", "Ir", "Ir", "Ir", "Ir", "W", "W", "Ir", "Ir", "Ir", "Ir", "Ir", "Ir", "W", "W", "Ir", "Ir"], "cartesian_positions_angstrom": [[3.202, 8.559, -14.337], [-3.353, 6.386, -14.279], [-1.214, 10.814, -14.262], [0.976, 4.295, -14.287], [-5.156, 8.287, -14.279], [-0.81, 6.154, -14.23], [-3.006, 1.752, -14.225], [-7.335, 3.93, -14.208], [-5.666, 5.794, -13.211], [0.539, 1.723, -13.176], [2.732, 6.081, -13.16], [-3.804, 4.036, -13.107], [-1.34, 3.545, -13.0], [-3.563, 10.395, -12.983], [-1.753, 8.331, -12.953], [0.982, 7.952, -12.866], [-1.68, 1.082, -12.213], [-0.215, 10.096, -12.06], [-4.144, 7.5, -11.917], [0.298, 5.42, -11.925], [-6.63, 8.052, -11.916], [-2.125, 5.852, -11.865], [-5.959, 3.41, -11.774], [-8.516, 4.401, -10.895], [0.152, 2.548, -10.847], [-6.034, 5.784, -10.736], [-3.211, 10.656, -10.4], [2.092, 7.816, -10.302], [-1.782, 7.881, -10.178], [-2.021, 4.032, -9.984], [2.263, 4.892, -9.641], [-3.883, 6.325, -9.564], [-4.65, 3.828, -9.626], [-4.264, 8.482, -8.357], [-8.636, 4.36, -8.528], [0.211, 8.675, -8.465], [-0.004, 4.414, -8.291], [-4.416, 2.298, -7.192], [-4.36, 6.172, -6.9], [-4.334, 10.864, -6.936], [0.014, 2.13, -6.923], [-0.008, 6.601, -6.842], [2.185, 6.555, -5.408], [-2.185, 2.185, -5.408], [-2.185, 6.555, -5.408], [-2.185, 10.925, -5.408], [-6.555, 6.555, -5.408], [2.185, 8.74, -3.863], [-2.185, 4.37, -3.863], [-2.185, 8.74, -3.863], [-6.555, 4.37, -3.863], [2.185, 4.37, -3.863], [-4.37, 8.74, -2.318], [0.0, 0.0, -2.318], [0.0, 4.37, -2.318], [0.0, 8.74, -2.318], [-4.37, 4.37, -2.318], [-4.37, 10.925, -0.772], [0.0, 2.185, -0.772], [0.0, 6.555, -0.772], [-4.37, 2.185, -0.772], [-4.37, 6.555, -0.772], [-2.185, 6.555, 0.772], [-2.185, 10.925, 0.772], [-6.555, 6.555, 0.772], [2.185, 6.555, 0.772], [-2.185, 2.185, 0.772], [-2.185, 8.74, 2.318], [-6.555, 4.37, 2.318], [2.185, 4.37, 2.318], [2.185, 8.74, 2.318], [-2.185, 4.37, 2.318], [0.0, 4.37, 3.863], [0.0, 8.74, 3.863], [-4.37, 4.37, 3.863], [-4.37, 8.74, 3.863], [-4.37, 13.11, 3.863], [0.0, 6.555, 5.408], [-4.37, 2.185, 5.408], [-4.37, 6.555, 5.408], [-4.37, 10.925, 5.408], [0.0, 2.185, 5.408], [-6.603, 6.484, 6.907], [2.191, 6.595, 7.011], [-2.194, 2.086, 6.934], [-2.132, 6.658, 6.966], [-2.181, 10.839, 6.961], [-6.61, 8.653, 8.414], [-2.011, 4.348, 8.35], [-6.798, 4.298, 8.47], [-2.2, 8.768, 8.657], [2.278, 8.79, 8.659], [-4.376, 5.37, 9.561], [-4.504, 8.206, 10.105], [0.048, 8.87, 10.216], [0.022, 4.137, 10.158], [-0.01, 0.161, 10.541], [-0.074, 6.49, 11.442], [2.921, 5.928, 11.549], [-7.277, 6.657, 11.504], [-4.316, 3.522, 11.661], [3.955, 7.956, 12.775], [-0.433, 9.549, 12.786], [-2.35, 11.751, 12.768], [-2.462, 5.724, 12.878], [-4.338, 7.791, 12.862], [-1.955, 1.1, 12.993], [-0.197, 3.122, 13.739], [-2.77, 3.324, 13.851], [-7.478, 5.454, 13.934], [-0.728, 7.255, 13.938], [-2.618, 9.403, 13.939], [-4.937, 5.092, 13.971], [-5.295, 9.81, 14.038], [1.762, 7.286, 14.087], [0.811, 9.487, 15.084], [-5.343, 2.671, 15.058], [-5.766, 7.295, 15.09], [-3.163, 6.931, 15.122], [-3.605, 11.588, 15.127], [1.127, 4.801, 15.204], [3.409, 9.09, 15.243], [-1.371, 5.066, 15.274], [-1.482, 8.818, 16.221], [-3.723, 4.467, 16.259], [-6.289, 4.81, 16.324], [-1.875, 2.645, 16.32], [-4.057, 9.13, 16.334], [0.675, 2.319, 16.292], [2.879, 6.663, 16.43], [0.293, 7.008, 16.44], [-6.374, 8.559, 17.549], [0.189, 10.723, 17.496], [-2.372, 11.039, 17.515], [-0.203, 4.496, 17.563], [-4.594, 6.692, 17.463], [2.002, 8.893, 17.513], [-2.033, 6.346, 17.546], [-4.171, 12.898, 17.591], [1.492, 6.399, 18.762], [-5.076, 4.185, 18.706], [-6.868, 6.06, 18.695], [-0.318, 8.255, 18.733], [-4.665, 10.415, 18.705], [-2.516, 3.85, 18.7], [-2.874, 8.574, 18.71], [-0.693, 2.021, 18.721], [-0.826, 5.738, 19.898], [-2.977, 12.304, 19.944], [3.196, 8.262, 19.918], [-3.392, 6.058, 19.888], [1.012, 3.909, 19.907], [-1.178, 10.458, 19.892], [-5.175, 7.925, 19.892], [1.384, 10.113, 19.892], [-1.668, 7.966, 21.064], [0.506, 1.419, 21.09], [-1.299, 3.282, 21.066], [-3.443, 9.838, 21.123], [0.89, 7.624, 21.096], [-5.665, 5.429, 21.102], [2.732, 5.794, 21.077], [-3.881, 3.578, 21.086], [-3.945, 7.326, 22.247], [2.587, 9.475, 22.254], [0.023, 9.845, 22.311], [-6.512, 7.642, 22.267], [-2.159, 5.49, 22.316], [-4.309, 12.058, 22.368], [0.415, 5.164, 22.21], [-1.764, 11.699, 22.365]]}}], "notes_on_the_results": {"notes": ["in its cell the two crystals have mixed, so the interface isn't abrupt: the barrier there is that of the mixed layer found, and not of the contact's own crystal and face, and the interface energy includes the heat of that reaction, as far as this thin cell and short search let it go", "the search could add or remove atoms at the chemical potentials given, as if from a reservoir, and the interface energy includes what that gained; had the two crystals been their only source, with pure elements left over, the same cells would give 1.05 J/m², or less if those elements reacted in turn"]}, "run_times": ["structure search with the learned potential PET-MAD (171 atoms): 1,381 s on 16 vCPUs (AMD EPYC).", "r²SCAN relaxation in our DFT code (171 atoms): 810 s on 16 vCPUs (Intel Xeon).", "r²SCAN single point in our DFT code (171 atoms): 403 s on 60 vCPUs (AMD EPYC)."]}